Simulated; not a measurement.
{"formula": "Ca3La2Ir2", "space_group": "C2/m", "property": "optical response and colour of a metal", "method": {"name": "r²SCAN", "program": "dft", "known_error": "In our tests on 21 metals, its reflectance near 633 nm missed the measured one by 4 percentage points in the median, but by 19 to 28 in copper, TiN and AuAl₂, and in an earlier test by 38 in VN."}, "notes": ["The spectrum is that of independent particles, without local fields or spin–orbit coupling. The free electrons' damping isn't calculated, but taken as 0.1 eV. The transitions between bands are smeared by 0.1 eV, and their lifetimes, which would smooth peaks and dips, are left out.", "A reflectance is a flat surface's at normal incidence, and the colour is that of its mirror reflection in daylight. They and ε are means over polarisations. The film is free-standing and has that mean ε, and the sunlight is AM1.5G. The sphere is far smaller than the wavelength, and a value for a range is a mean over photon energy. The dip is the lowest clear local minimum from 390 to 750 nm, and its place is only rough.", "r²SCAN misplaces the f levels of La, so the transitions from or to them are unreliable.", "The lowest plasmon is taken as the first energy at which ε₁ rises through zero with an ε₂ under 2, or under 5 if that zero is sharp. The strongest peak of energy loss can lie far higher. Over 8 eV ε₁ often grazes zero, so the plasmon can be many eV wide, and another zero could have counted. Its energy hasn't been tested against measurement."], "values": {"unscreened_plasma_energy_of_free_electrons_eV": 2.31, "least_unscreened_plasma_energy_over_polarisations_eV": 2.01, "polarisation_of_plasmon_and_onset": "in the direction in which the crystal conducts best", "lowest_plasmon_eV": 9.75, "interband_onset_eV": null, "reflectance_percent": {"450 nm": 42, "550 nm": 44, "633 nm": 47, "650 nm": 47}, "permittivity_at_633_nm": {"ε1": 0.21, "ε2": 12}, "dip_in_reflectance": {"wavelength_nm": 460, "reflectance_percent": 41}, "interband_ε2": {"0.5 eV": 55, "0.75 eV": 38, "1 eV": 31, "1.25 eV": 25, "1.5 eV": 20, "2 eV": 12, "3 eV": 11, "5 eV": 5.8}, "colour_CIELAB": {"L*": 72, "a*": 1, "b*": 3, "C*": 3}, "sunlight_absorbed_by_an_opaque_piece_percent": 48, "daylight_through_a_10_nm_film_percent": 35, "width_of_hyperbolic_range_eV": 0.0, "absorption_of_a_small_sphere_in_water_um2_per_um3": {"400 to 700 nm": 20, "700 to 1350 nm": 7.1}, "mean_interband_ε2_from_800_to_2500_nm": 32}, "structure": {"cell": {"a": 13.001, "b": 4.053, "c": 8.581, "beta": 111.72}, "sites": [["Ca", "2a", 0, 0, 0], ["Ca", "4i", 0.1321, 0, 0.4235], ["La", "4i", 0.3267, 0, 0.1861], ["Ir", "4i", 0.313, 0, 0.803]], "relaxed_in": "r²SCAN", "starting_structure": "a calculated one from the Alexandria database"}, "ground_state": {"method": "r²SCAN", "program": "dft", "energy_above_hull_meV_per_atom": 0, "magnetic_order": "none"}, "notes_on_the_results": {"notes": ["The free electrons' plasma energy is 2.31 eV (2.6 at 49° from c, 2.3 along b and 2.0 at 27° from a). The plasmon is given for light polarised in the direction in which the crystal conducts best. That polarisation's ε₁ first rises through zero at 2.19 eV, but with an ε₂ of 9.4 that is too damped to count as a plasmon. The lowest zero that is sharp, or has little loss, is the plasmon at 9.75 eV.", "For light polarised in the direction in which the crystal conducts best, the ε₂ of the transitions between bands is already over 1 at 0.3 eV, the lowest energy that is looked at, so no onset is given. A clear window, in which it stays under 1 just above the plasmon, is looked for only where the plasmon lies under 5 eV.", "At 633 nm, by axis, ε is −5.0 + 12i at 10° from c, 0.80 + 11i nearly perpendicular to the bc plane and 4.8 + 13i along b. Depending on the polarisation, the reflectance runs from 42 to 56%, a contrast of 14 points.", "The absorption of a small sphere of it in water has no strong, clear peak between 0.5 and 5 eV, but rises to 88 μm² per μm³ by 5 eV. The sphere's plasmon needs ε₁ near −3.5 and a small ε₂.", "From 0.3 eV, the lowest energy that is looked at, to 1.32 eV, ε₁ is negative for one polarisation and positive for another, and that is the widest of several such stretches. But to count as hyperbolic it has to be larger in size than ε₂ in both, and no such range is 0.05 eV wide. Within that stretch it comes nearest at 0.54 eV, where ε is −20 + 57i at 40° from c and 19 + 53i at 18° from a."]}, "run_times": {"this_property": ["r²SCAN single point with independent-particle optics (7 atoms, 288 k-points, 150 bands, k·p interpolation between the k-points): 2.3 min on 4 vCPUs (AMD EPYC)."]}}